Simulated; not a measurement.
{"formula": "NaScSi2O6", "space_group": "C2/c", "property": "lattice thermal conductivity", "of": {"temperature_K": 300}, "method": {"name": "the phonons' Boltzmann equation with three-phonon, four-phonon and isotope scattering, and wave-like tunnelling between branches, on forces from r²SCAN", "program": "The DFT code, phono3py 4.13 and FourPhonon 1.3, with our own scripts for the force constants", "known_error": "In our test of r²SCAN near 300 K on 44 crystals that are bonded in three dimensions, it lay typically 13% above single crystals' measured values and 50% above polycrystals', and one in ten was off by a factor of 2."}, "notes": ["The conductivity is a mean over directions, for the perfect lattice as it is at 0 K, whether or not that survives to this temperature.", "The force constants were fitted to the forces in 70 randomly displaced supercells, with Born charges found by perturbation theory with r²SCAN.", "The strongest bonds set the cubic forces' share, which says little of a loosely held atom.", "The carriers' medians are weighted by the heat that each mode carries, and that of the free path needn't be the product of the other two. These medians follow whichever modes still carry the heat, so more scattering can raise them.", "Branches are counted from the lowest at each wavevector.", "The phonons' mesh has 350 wavevectors, and a listed mode's share of the heat is that of all its equivalent wavevectors together. The modes nearest Γ also stand for the longer waves that the mesh misses, so their shares, and those of the lowest frequencies, depend on the mesh.", "Tunnelling between branches is in the conductivity, and is left out of the shares of the heat and of the medians.", "An element's sites are numbered in the order in which the structure lists them.", "Wavevectors q are in the reciprocal axes of the conventional cell.", "The remaining notes are on the crystal's structure and ground state.", "The gap in r²SCAN is typically 20 to 30% too narrow, by our tests."], "values": {"conductivity_W_per_m_K": 4.9, "conductivity_by_axis_W_per_m_K": {"a": 4.0, "b": 3.9, "c": 6.7}, "principal_conductivities_W_per_m_K": [3.9, 4.0, 6.8], "isotopically_pure_conductivity_W_per_m_K": 4.9, "conductivity_in_100_nm_grains_W_per_m_K": 3.8, "conductivity_by_axis_within_one_100_nm_grain_W_per_m_K": {"a": 3.0, "b": 2.8, "c": 5.7}, "frequency_below_which_heat_is_carried_in_100_nm_grains_cm-1": {"50%": 136, "90%": 452}, "percent_of_heat_by_the_lowest_three_branches_in_100_nm_grains": 45, "lattice_thermal_diffusivity_mm2_per_s": 2.0, "isochoric_heat_capacity_MJ_per_m3_K": 2.44, "heat_carriers": {"median_free_path_nm": 12, "median_speed_km_per_s": 3.7, "median_lifetime_ps": 3.4, "percent_of_heat_capacity_that_carries_half_the_heat": 1.1}, "frequency_below_which_heat_is_carried_cm-1": {"50%": 82, "90%": 379}, "percent_of_heat_by_frequency_cm-1": {"0 to 100": 55, "100 to 200": 19, "200 to 300": 11, "300 to 400": 5, "400 to 500": 4, "500 to 600": 3, "over 600": 3}, "percent_of_heat_by_branch": {"1": 22, "2": 21, "3": 15, "4": 2, "5": 2, "6": 2, "7 to 60": 35}, "modes_that_carry_the_most_heat": [{"branch": 3, "at": "q = (1/5, 0, 0)", "equivalent_wavevectors": 2, "frequency_cm-1": 54, "speed_km_per_s": 7.4, "lifetime_ps": 20, "percent_of_heat": 4.0}, {"branch": 1, "at": "q = (1/5, 1/5, 0)", "equivalent_wavevectors": 4, "frequency_cm-1": 39, "speed_km_per_s": 3.7, "lifetime_ps": 36, "percent_of_heat": 3.6}, {"branch": 1, "at": "q = (1/5, 0, 0)", "equivalent_wavevectors": 2, "frequency_cm-1": 29, "speed_km_per_s": 4.9, "lifetime_ps": 39, "percent_of_heat": 3.6}, {"branch": 3, "at": "q = (0, 1/5, 0)", "equivalent_wavevectors": 2, "frequency_cm-1": 54, "speed_km_per_s": 7.1, "lifetime_ps": 16, "percent_of_heat": 3.3}, {"branch": 2, "at": "q = (1/5, 0, −1/7)", "equivalent_wavevectors": 2, "frequency_cm-1": 50, "speed_km_per_s": 5.0, "lifetime_ps": 22, "percent_of_heat": 2.6}, {"branch": 2, "at": "q = (0, 1/5, 0)", "equivalent_wavevectors": 2, "frequency_cm-1": 37, "speed_km_per_s": 4.8, "lifetime_ps": 24, "percent_of_heat": 2.3}, {"branch": 1, "at": "q = (0, 0, 1/7)", "equivalent_wavevectors": 2, "frequency_cm-1": 35, "speed_km_per_s": 3.7, "lifetime_ps": 30, "percent_of_heat": 2.1}, {"branch": 2, "at": "q = (1/5, 1/5, 0)", "equivalent_wavevectors": 4, "frequency_cm-1": 42, "speed_km_per_s": 4.2, "lifetime_ps": 16, "percent_of_heat": 1.9}], "heat_capacity_weighted_anharmonic_linewidth_percent_of_frequency": 2.1, "cubic_forces_at_classical_thermal_displacements_percent_of_harmonic": 14, "four_phonon_percent_of_heat_carrying_phonons_scattering": 12, "tunnelling_percent_of_conductivity": 12}, "structure": {"cell": {"a": 9.862, "b": 9.043, "c": 5.357, "beta": 107.41}, "sites": [["Na", "4e", 0, 0.1985, 0.25], ["Sc", "4e", 0, 0.6041, 0.25], ["Si", "8f", 0.2088, 0.0872, 0.7541], ["O", "8f", 0.1186, 0.4206, 0.1467], ["O", "8f", 0.1403, 0.2482, 0.6918], ["O", "8f", 0.1496, 0.0068, 0.9777]], "relaxed_in": "r²SCAN", "starting_structure": "a measured one from the Crystallography Open Database"}, "ground_state": {"method": "r²SCAN", "program": "dft", "energy_above_hull_meV_per_atom": 0, "magnetic_order": "none"}, "notes_on_the_results": {"notes": ["The direction of the lowest principal value lies along b.", "The conductivity would be 13% higher without four-phonon scattering, and unchanged in the relaxation-time approximation.", "Our own correction for the longest sound waves, which phono3py's mesh samples poorly, gives 13% of the conductivity.", "The grains' walls are taken to scatter every phonon. The conductivity in grains includes 0.58 W/(m K) of tunnelling, which was calculated again with the walls' scattering added to the modes' widths. The values by axis within one grain include tunnelling.", "Tunnelling isn't calculated again for the mean values without four-phonon scattering and with one isotope of each element, but is held at 0.58 W/(m K).", "By the fitted force constants, the lowest optical mode at Γ is 99 cm⁻¹, with 81% of its kinetic energy on Na; and the lowest mode of the waves that double the cell, at the zone-boundary point q = (1, 0, 0), is 56 cm⁻¹, with 45% of its kinetic energy on O (35% on O3), 31% on Na and 15% on Si. A mode can be low because its atoms are heavy, so these shares needn't show which atom is held most loosely.", "A separate calculation of its harmonic spectrum, by frozen waves, found no imaginary mode at its own wavevectors."]}, "run_times": {"this_property": ["Drawing of randomly displaced supercells: 2 s on 4 vCPUs (AMD EPYC).", "r²SCAN single point, 68 runs: from 7 s (60 atoms, 2×2×2 k-mesh) to 20 s (100 atoms, 2×2×2 k-mesh) on 16 vCPUs (AMD EPYC), summing to 13 min.", "r²SCAN single point, 6 runs: from 16 s to 20 s (both of those: 60 atoms, 6 k-points) on 4 vCPUs (AMD EPYC), summing to 1.8 min.", "r²SCAN DFPT permittivity and Born charges with their ground state (20 atoms, 45 k-points, further k-points of its own for the field's response): 12 s on 16 vCPUs (AMD EPYC).", "phono3py and FourPhonon, phonon Boltzmann transport with three-phonon scattering and randomly sampled four-phonon processes, after a fit of force constants to given forces (20 atoms, 350 three-phonon q-points): 4.4 min on 16 vCPUs (AMD EPYC).", "Together these used 4.8 vCPU-hours."]}}